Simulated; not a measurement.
{"formula": "Li2In2SiSe6", "space_group": "Cc", "property": "point defect", "of": {"defect": "F on Se's site", "site": ["Se", "4a", 0.4635, 0.2485, 0.3021]}, "method": {"name": "r²SCAN+rVV10 supercell at one k-point, searched from several starting structures in PBEsol, corrected for its size, and set against HSE06's band edges", "program": "VASP 6.6.1, with our DFT code for the band edges and the permittivity, and pydefect 0.10.1 for the correction"}, "notes": ["The remaining notes are on the crystal's structure and ground state.", "The gap in r²SCAN+rVV10 is typically 20 to 30% too narrow, by our tests."], "caution": "Some of these results are doubtful; see the notes after them.", "values": {"host_band_gap_eV": 2.46, "stable_charges": null, "transition_levels": [{"charges": "+1/0", "above_valence_band_eV": null, "below_conduction_band_eV": null}, {"charges": "0/-1", "above_valence_band_eV": null, "below_conduction_band_eV": null}], "formation_energy_with_fermi_level_at_valence_band_top_eV": {"+1": -0.34, "0": null, "-1": 3.91}, "formation_energy_with_fermi_level_in_mid_gap_eV": null, "growth_for_these_energies": {"favours_the_defect": "most", "chemical_potentials_from_elements_at_0_K_eV": {"F": -4.43, "Se": -0.68}, "in_equilibrium_with": ["solid LiInSe₂ from the Materials Project", "solid LiF from the Materials Project", "solid InSiSe₃ (structure by analogy)"]}, "unpaired_electrons": {"+1": 0, "0": 1, "-1": 0}}, "structure": {"cell": {"a": 12.67, "b": 7.368, "c": 12.614, "beta": 109.92}, "sites": [["Li", "4a", 0, 0.1016, 0], ["Li", "4a", 0.2102, 0.3007, 0.6654], ["In", "4a", 0.0222, 0.4035, 0.3127], ["In", "4a", 0.3441, 0.0674, 0.0095], ["Si", "4a", 0.2749, 0.2328, 0.2516], ["Se", "4a", 0.0178, 0.2544, 0.4978], ["Se", "4a", 0.1979, 0.2638, 0.0627], ["Se", "4a", 0.2044, 0.0191, 0.8029], ["Se", "4a", 0.2305, 0.4795, 0.335], ["Se", "4a", 0.3959, 0.2364, 0.6222], ["Se", "4a", 0.4635, 0.2485, 0.3021]], "relaxed_in": "r²SCAN+rVV10", "starting_structure": "a measured one from the Crystallography Open Database"}, "ground_state": {"method": "r²SCAN+rVV10", "program": "our DFT code", "energy_above_hull_meV_per_atom": 0, "magnetic_order": "none"}, "notes_on_the_results": {"notes": ["Charges from +1 to −1 were calculated, in a supercell of 66 atoms whose images lie 12.6 Å apart. There, at one mean-value k-point, away from Γ, VASP relaxed 13 defect structures with PBEsol, and then, with r²SCAN+rVV10, the best at each charge that the defect held. A relaxation stops, often at its first step in the second functional, once it is predicted to gain under 4 meV more in the first or 8 meV in the second, and that gain is counted. One that runs out of steps may have up to 50 meV left. The size correction (after Kumagai and Oba) uses a static permittivity of 8.8 to 10.7 by axis. Of three sites it is on the one that is lowest at a charge of +1, by 0.06 and 1.01 eV in PBEsol. Its other charges were started only there, and on another site its levels may differ. Of the six sites that Se has, only three were calculated.", "Aligned by the mean electrostatic potential, HSE06's valence-band top lies 0.32 eV below r²SCAN+rVV10's, and its conduction-band bottom 0.20 eV above r²SCAN+rVV10's, whose gap is 1.94 eV with the supercell's settings. Unless it is said below, a deep level stays put while those edges move, so its depth changes by that edge's shift.", "At a charge of +1, it has 1 Si at 1.67 Å and 1 Li at 2.05 Å, where Se had 1 Si at 2.26 Å, 1 Li at 2.62 Å and 1 In at 2.64 Å (of which 1 In is now 3.89 Å away), and lies 0.7 Å off the site, and one In atom has moved 1.0 Å away from the defect's site. At a charge of −1, it has 1 Si at 1.75 Å and 1 Li at 1.87 Å, where Se had 1 Si at 2.26 Å, 1 Li at 2.62 Å and 1 In at 2.64 Å (of which 1 In is now 3.04 Å away), and lies 0.9 Å off the site. At a charge of 0 the defect has the localised electron. 35% of its orbital is on one In, with 49% in all on four Se nearby. The In's 4 bonds to Se, of 2.57 to 2.80 Å, lengthen by between 0.17 and 0.22 Å.", "The following capture's numbers are only for information, and aren't settled, since the energy of one of its two charges isn't. At a charge of 0 the defect can capture a hole from the valence-band top, which frees 2.05 eV. The atoms then move, by 4.9 amu^½ Å in mass-weighted distance, and give 0.60 eV to phonons, so the emission peaks at 1.44 eV. Of that relaxation, 0.10 eV is the correction for the cell's size, mostly for the ions' polarisation beyond it. The motion and its forces are only those within the cell. By the forces that set off that motion, the phonons' mean energy is 21 meV, and so the Huang–Rhys factor is 29. That makes the band 0.26 eV wide at half its height in the cold, and 0.43 eV at 300 K. The two states' parabolas cross 0.86 eV up, which is the classical barrier to capture without light. Any error in HSE06's gap passes into these energies.", "At a charge of 0 the electron is loosely trapped. In our tests such ones came out up to 1.1 eV deeper than in HSE06, so that charge's energy and levels aren't settled. That charge may be the lowest in mid-gap, so the energy there isn't settled.", "These numbers aren't settled, and are only for information. The charges that came out stable are +1, 0 and −1. With the Fermi level at the valence-band top, the formation energy came out at 1.71 eV at a charge of 0. A localised carrier's energy is from an orbital of the distorted cell without it, and moves with its band edge from r²SCAN to HSE06. Counted from the valence-band top, the runs put the level (+1/0) at 2.05 eV and the level (0/−1) at 2.20 eV. In mid-gap the formation energy came out at 0.89 eV.", "F₂ is taken as no richer than at 1000 K and 1 bar, and all else is at 0 K. With the Fermi level less than 0.34 eV above the valence-band top its energy is below zero, so it would form until it had pushed the Fermi level back.", "Only the nearest neighbours are listed, so longer bonds may be left out. HSE06 often makes so wide a gap too narrow, by a few tenths of an eV or, in the widest, by over 2 eV, so levels may lie further from one edge or both than is given, and one just inside the true gap may be missed. The edges' error also passes into the formation energies of charged states, and of those with a shallow or localised carrier."], "on_the_method": {"known_error": "Twenty donors' levels were 0.15 eV from measured ones on average, but the seven deeper than 0.1 eV were 0.4 off and the worst 1.4; formation energies were 0.5 eV off for Schottky and Frenkel pairs, nearly all in halides, and a like calculation of neutral oxygen vacancies was 0.8 eV off."}}, "run_times": {"this_property": ["Our DFT code, r²SCAN single point (22 atoms, 24 k-points): 23 s on 4 vCPUs (AMD EPYC).", "Our DFT code, r²SCAN single point (22 atoms, 75 k-points): 15 s on 16 vCPUs (AMD EPYC).", "Our DFT code, r²SCAN single point with band energies (22 atoms, 24 k-points, bands at 54 k-points): 36 s on 16 vCPUs (Intel Xeon).", "Our DFT code, r²SCAN single point with band energies (22 atoms, 24 k-points, bands at 5 k-points): 22 s on 4 vCPUs (AMD EPYC).", "Our DFT code, HSE06 single point (22 atoms, 24 k-points): 2.8 min on 32 vCPUs (Intel Xeon).", "Our DFT code, r²SCAN single point with band energies (22 atoms, 32 k-points, bands at 4 k-points): 57 s on 4 vCPUs (Intel Xeon).", "Our DFT code, r²SCAN DFPT Γ-point phonons, permittivity and Born charges with their ground state (22 atoms, 30 k-points, further k-points of its own for the field's response): 7.0 min on 16 vCPUs (Intel Xeon).", "pydefect, finite-size charge corrections, 19 runs: 2 to 4 s each on 4 vCPUs (Intel Xeon), summing to 42 s.", "Its runs, timed or not, include those on the perfect crystal, and any on an element, but not those behind its hull of competing phases."]}}